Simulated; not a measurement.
{"formula": "BiCuS", "space_group": "P1", "property": "band gap", "method": {"name": "HSE06, without phonons or spin–orbit coupling, but for the values that name the coupling", "program": "dft", "known_error": "In our tests on 80 compounds of Cu or Ag, HSE06 missed the measured gap by 0.35 eV on average, and was usually too narrow."}, "notes": ["HSE06's band edges were sought on its k-mesh, at points where the ground state's bands lie at or near their edges, and where its own levels pointed to a narrower gap. So a place that symmetry doesn't fix is usually taken from those bands, and is only rough.", "The change that spin–orbit coupling makes to the gap is from HSE06 made self-consistent with it.", "Coordinates of k are in the reciprocal axes of the conventional cell.", "The remaining notes are on the crystal's structure and ground state.", "r²SCAN puts Cu's and Ag's filled d levels too high, so such a compound's gap is typically 0.6 to 1.1 eV too narrow, and can close."], "caution": "Some of these results are doubtful; see the notes after them.", "values": {"band_gap_eV": 0.13, "gap_type": "indirect", "valence_top_at": "near k = (0, 0.25, 0)", "conduction_bottom_at": "zone-boundary point k = (0, 0.5, 0)", "least_direct_gap_eV": 0.2, "least_direct_gap_at": "zone-boundary point k = (0, 0.5, 0)", "band_gap_with_spin_orbit_eV": 0.0}, "structure": {"cell": {"a": 4.073, "b": 5.818, "c": 6.306, "alpha": 82.97, "beta": 90.94, "gamma": 75.44}, "sites": [["Bi", "1a", 0, 0, 0], ["Bi", "1a", 0.4643, 0.0739, 0.6378], ["Cu", "1a", 0.3415, 0.5034, 0.2399], ["Cu", "1a", 0.8415, 0.5571, 0.7439], ["S", "1a", 0.3313, 0.5657, 0.5884], ["S", "1a", 0.86, 0.4411, 0.1035]], "relaxed_in": "r²SCAN", "starting_structure": "a calculated one from the Alexandria database"}, "ground_state": {"method": "r²SCAN", "program": "dft", "energy_above_hull_meV_per_atom": 75, "band_gap_eV": 0.0, "band_gap_with_spin_orbit_eV": 0.0, "magnetic_order": "none"}, "notes_on_the_results": {"notes": ["At their nearest, the two edges' k-points lie 0.28 Å⁻¹ apart.", "With the coupling, any gap is under 0.05 eV.", "The remaining notes are on the crystal's structure and ground state.", "Spin–orbit coupling takes the ground state's density of states at the Fermi level from 0.09 to 0.19 per eV per atom."]}, "run_times": {"this_property": ["HSE06 single point with band energies, 9 runs (6 atoms): from 18 s (60 k-points, bands at 8 k-points) to 39 s (72 k-points, bands at 8 k-points) on 16 vCPUs, summing to 4.4 min.", "HSE06 single point, 3 runs (6 atoms): from 49 s (72 k-points) to 72 s (112 k-points) on 16 vCPUs (AMD EPYC), summing to 2.9 min.", "HSE06+SOC single point with band energies (6 atoms, 72 k-points, bands at 2 k-points): 14 min on 16 vCPUs (Intel Xeon).", "Together these used 5.8 vCPU-hours."]}}